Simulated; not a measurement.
{"formula": "ZnSbF7", "space_group": "Imma", "property": "Seebeck coefficient against doping and temperature", "of": {"carriers": "holes"}, "method": {"name": "Boltzmann equation at a constant relaxation time, on HSE06's bands with spin–orbit coupling, as our own script fitted them to its levels and r²SCAN's", "program": "The DFT code and BoltzTraP2 26.3.1", "known_error": "In our only tests with gaps over 1 eV in r²SCAN, on three oxides and TiCoSb, whose gaps reach 2.2 eV, it fell short of all 14 measured coefficients, typically by a third."}, "notes": ["BoltzTraP2 interpolated the bands from 80 k-points that symmetry leaves distinct, and misses further points near the edges by about 1 meV.", "Each mass is that of one parabolic band with as many holes and the same conductivity or Seebeck coefficient.", "The values without an axis are for grains of all orientations side by side.", "While one sign of carrier conducts, the coefficient depends on how the relaxation time changes with energy, and not on its length. The second set of values has scattering in proportion to the density of states, which in doped crystals missed measurements by more, nearly always falling short, and sometimes had the wrong sign.", "The highest power factor is sought among the dopings of 10¹⁷ to 10²¹ per cm³ that give the coefficient the carriers' own sign, and leave the Fermi level within 0.5 eV of the gap.", "Doping only moves the Fermi level in the static crystal's bands, which is crude at 10²¹ per cm³. Phonon drag and polarons are left out, and whether the crystal can be so doped or so heated isn't calculated.", "The remaining notes are on the crystal's structure and ground state.", "The gap of a halide in r²SCAN is typically 25 to 35% too narrow, by our tests."], "structure": {"cell": {"a": 7.205, "b": 11.251, "c": 7.011}, "sites": [["Zn", "4c", 0.25, 0.25, 0.25], ["Sb", "4a", 0, 0, 0], ["F", "4e", 0, 0.25, 0.3286], ["F", "8h", 0, 0.0364, 0.7412], ["F", "16j", 0.1875, 0.118, 0.0432]], "relaxed_in": "r²SCAN", "starting_structure": "a guess, made by putting other elements into another crystal's structure, and relaxing or resizing it with learned potentials"}, "values": {"net_doping_per_cm3": [1e+18, 1e+19, 1e+20, 1e+21], "seebeck_coefficient_microvolt_per_K": {"300 K": [597, 399, 212, 73], "600 K": [692, 494, 299, 121], "900 K": [735, 537, 339, 147]}, "seebeck_coefficient_with_scattering_by_density_of_states_microvolt_per_K": {"300 K": [529, 332, 149, 44], "600 K": [634, 437, 245, 102], "900 K": [701, 503, 308, 141]}, "seebeck_coefficient_by_axis_microvolt_per_K": {"a": {"300 K": [605, 408, 221, 84], "600 K": [707, 509, 314, 134], "900 K": [750, 551, 354, 160]}, "b": {"300 K": [583, 386, 197, 47], "600 K": [659, 461, 264, 73], "900 K": [690, 491, 293, 90]}, "c": {"300 K": [576, 378, 188, 32], "600 K": [647, 449, 252, 60], "900 K": [679, 480, 282, 80]}}, "conductivity_over_relaxation_time_1e18_per_ohm_m_s": {"300 K": [0.015, 0.15, 1.5, 12], "600 K": [0.013, 0.13, 1.3, 11], "900 K": [0.011, 0.11, 1.1, 10]}, "conductivity_over_relaxation_time_by_axis_1e18_per_ohm_m_s": {"a": {"300 K": [0.03, 0.3, 2.9, 27], "600 K": [0.028, 0.28, 2.8, 26], "900 K": [0.026, 0.26, 2.6, 25]}, "b": {"300 K": [0.01, 0.1, 0.99, 6.3], "600 K": [0.0074, 0.074, 0.71, 4.9], "900 K": [0.0054, 0.054, 0.52, 3.8]}, "c": {"300 K": [0.0053, 0.052, 0.49, 2.6], "600 K": [0.0034, 0.034, 0.33, 2.0], "900 K": [0.0024, 0.024, 0.23, 1.5]}}, "fermi_level_below_the_valence_band_top_eV": {"300 K": [-0.11, -0.05, 0.02, 0.14], "600 K": [-0.29, -0.17, -0.05, 0.12], "900 K": [-0.49, -0.31, -0.12, 0.09]}, "conductivity_mass_in_electron_masses": {"300 K": [1.9, 1.9, 1.9, 2.4], "600 K": [2.2, 2.2, 2.2, 2.6], "900 K": [2.5, 2.5, 2.5, 2.8]}, "seebeck_mass_in_electron_masses": {"300 K": [2.2, 2.2, 2.3, 2.5], "600 K": [2.3, 2.3, 2.3, 2.3], "900 K": [2.2, 2.2, 2.2, 2.0]}, "highest_power_factor_over_relaxation_time_1e10_W_per_m_K2_s": {"300 K": 7.9, "600 K": 17, "900 K": 23}, "doping_at_that_power_factor_per_cm3": {"300 K": 4e+20, "600 K": 6e+20, "900 K": 7e+20}, "seebeck_coefficient_at_that_power_factor_microvolt_per_K": {"300 K": 125, "600 K": 162, "900 K": 179}, "gap_of_these_bands_eV": 5.71}, "ground_state": {"method": "r²SCAN", "program": "dft", "energy_above_hull_meV_per_atom": 3, "magnetic_order": "none"}, "notes_on_the_results": {"notes": ["The bands are r²SCAN's, corrected by a fit to HSE06's own levels at 36 k-points. Near the edges the fit misses a point that is left out of it by about 1 meV, on average.", "The bands have a gap of 5.71 eV, against a gap of 4.05 eV in r²SCAN with spin–orbit coupling.", "Within 0.3 eV of their top, the valence bands have maxima at Γ (one valley)."]}, "run_times": {"this_property": ["r²SCAN+SOC single point with band energies, 4 runs (18 atoms, 32 k-points): from 11 s (bands at 4 k-points) to 31 s (bands at 67 k-points) on 16 vCPUs (AMD EPYC), summing to 74 s.", "Gaussian-process model of a hybrid's correction to the bands, 3 runs: 1 s each on 4 vCPUs (Intel Xeon), summing to 3 s.", "HSE06+SOC single point with band energies, 3 runs (18 atoms, 16 k-points, light settings): from 1.7 min (bands at 9 k-points) to 2.3 min (bands at 12 k-points) on 16 vCPUs (AMD EPYC), summing to 5.8 min.", "BoltzTraP2, band interpolation and Boltzmann transport (18 atoms, 6 bands, 80 irreducible k-points): 4 s on 4 vCPUs (Intel Xeon).", "BoltzTraP2, band interpolation and search for valleys (18 atoms, 6 bands, 80 irreducible k-points): 2 s on 4 vCPUs (Intel Xeon).", "Together these used 1.9 vCPU-hours."]}}